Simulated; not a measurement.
{"formula": "NaB15", "space_group": "I2_12_12_1", "property": "relaxed structure and formation energy", "method": {"name": "r²SCAN", "program": "dft", "known_error": "On alloys and other crystals with few anions or none in our tests, it missed measured formation enthalpies by 0.05 eV per atom and volumes by 1.5% on average. Its competing phases and elements may have used any of our builds. Put on one zero, their energies agreed within 0.13 meV per atom in nine of ten, but about one magnetic run in fifty ended in another state."}, "notes": ["A learned potential took the relaxation's first steps, and DFT finished it. No distortion of lower symmetry was looked for, except any that an order of spins or orbitals brings, so the crystal may be unstable against one.", "The hull is built from a list of measured and predicted phases of these elements, in the same method. Most of those were relaxed by a learned potential and then loosely by DFT, which in a few left the potential's cell as it was.", "A label such as B1 counts that element's sites, in the structure's order.", "The formation energy is relative to bcc Na and α-rhombohedral B.", "The gap in r²SCAN is typically 20 to 30% too narrow, by our tests."], "structure": {"cell": {"a": 5.691, "b": 8.214, "c": 10.393}, "sites": [["Na", "4b", 0.25, 0.1491, 0], ["B", "4c", 0, 0.25, 0.3649], ["B", "8d", 0.004, 0.4611, 0.3325], ["B", "8d", 0.022, 0.047, 0.6709], ["B", "8d", 0.081, 0.3391, 0.8108], ["B", "8d", 0.0947, 0.3375, 0.191], ["B", "8d", 0.2319, 0.3368, 0.6601], ["B", "8d", 0.2384, 0.4684, 0.9172], ["B", "8d", 0.2413, 0.1368, 0.4133]], "relaxed_in": "r²SCAN", "before_relaxation": {"source": "a calculated one from the Open Quantum Materials Database", "space_group": "I2_12_12_1", "cell": {"a": 5.684, "b": 8.212, "c": 10.391}, "sites": [["Na", "4b", 0.25, 0.1492, 0], ["B", "4c", 0, 0.25, 0.368], ["B", "8d", 0.0037, 0.461, 0.3324], ["B", "8d", 0.0223, 0.047, 0.6708], ["B", "8d", 0.081, 0.3389, 0.8109], ["B", "8d", 0.0948, 0.3372, 0.1906], ["B", "8d", 0.2315, 0.3364, 0.6602], ["B", "8d", 0.2382, 0.4686, 0.9172], ["B", "8d", 0.2414, 0.1369, 0.4133]]}}, "values": {"formation_energy_eV_per_atom": -0.078, "energy_above_hull_meV_per_atom": 0, "cohesive_energy_eV_per_atom": 5.95, "band_gap_eV": 1.59, "gap_is_direct": false, "least_direct_gap_eV": 2.14, "density_g_per_cm3": 2.53, "volume_Å3_per_atom": 7.59, "magnetic_order": "none", "dimensions_of_bonding": 3, "is_polar": false, "nearest_neighbours_Å": {"B–B": 1.7, "Na–B": 2.52}, "neighbours": {"Na": "18 B at 2.52 to 3.07 Å [2 more B at 3.19 Å]", "B1": "8 B (6 at 1.70 to 1.77 and 2 at 2.02 Å)", "B2": "7 B at 1.75 to 1.86 Å and 1 Na at 2.74 Å", "B3": "6 B at 1.74 to 1.86 Å and 1 Na at 2.73 Å", "B4": "6 B at 1.73 to 1.85 Å and 2 Na at 2.69 and 2.72 Å", "B5": "7 B at 1.75 to 2.02 Å and 2 Na at 2.67 and 2.79 Å", "B6": "7 B at 1.70 to 1.84 Å", "B7": "6 B at 1.73 to 1.86 Å and 2 Na at 2.76 and 3.07 Å", "B8": "5 B at 1.73 to 1.82 Å and 1 Na at 2.52 Å"}, "shortest_distances_of_other_pairs_Å": {"Na–Na": 3.29}, "lowest_mixture_of_other_formulas": [{"formula": "B", "share_of_atoms": 0.521}, {"formula": "Na3B20", "space_group": "Cmmm", "share_of_atoms": 0.479, "formation_energy_eV_per_atom": -0.097, "structure_is_from": "the Materials Project"}], "energy_above_that_mixture_meV_per_atom": -31}, "measured": ["Measured on NaB15 (Imma): density 2.428 g/cm³ (calculated from the unit cell).", "Measured on NaB15 (Imma): density 2.44 g/cm³ (single crystal, directly measured density).", "Measured on NaB15 (Imma): density 2.426 g/cm³ (single crystal, X-ray density).", "Measured on NaB15 (Imma): volume 7.92 Å³/atom (diffraction)."], "notes_on_the_results": {"notes": ["Another structure of this formula, one from the Materials Project in space group Imma, lies 2 meV per atom above the crystal, which counts as a tie, and its volume is about 4% larger.", "The relaxed crystal is itself among the listed phases, one from OQMD.", "No moments survive from a start with parallel spins.", "The band gap is indirect, from a point near k = (0, 0.5, 0) to a point near k = (0.29, 0, 0). The least direct gap lies at a point near k = (0.28, 0, 0). Here k is in the reciprocal axes of the conventional cell."]}, "run_times": {"relaxation_and_ground_state": ["The learned potential PET-MAD, first guess at the structure, which DFT may not use (32 atoms): 18 s on 4 vCPUs (AMD EPYC).", "r²SCAN single point (32 atoms, 45 k-points, spin-polarised): 26 s on 4 vCPUs (Intel Xeon).", "r²SCAN single point (32 atoms, 192 k-points): 12 s on 16 vCPUs (Intel Xeon).", "r²SCAN relaxation (32 atoms, 45 k-points, 9 steps): 10 s on 16 vCPUs (Intel Xeon).", "r²SCAN single point with band energies (32 atoms, 45 k-points, bands at 54 k-points): 11 s on 16 vCPUs (AMD EPYC).", "r²SCAN single point with band energies (32 atoms, 45 k-points, bands at 16 k-points): 23 s on 4 vCPUs (Intel Xeon).", "Together these used 13 vCPU-minutes."]}}